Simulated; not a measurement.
{"formula": "CsNiRhBr6", "space_group": "P312", "property": "band gap", "method": {"name": "HSE06, without phonons or spin–orbit coupling", "program": "dft", "known_error": "In our tests on 44 magnetic insulators of 3d metals, HSE06 missed the measured gap, mostly an edge of absorption, by 0.7 eV on average, and was usually too wide."}, "notes": ["The least direct gap is taken within one spin.", "HSE06's band edges were sought on its k-mesh, at points where the ground state's bands lie at or near their edges, and where its own levels pointed to a narrower gap. So a place that symmetry doesn't fix is usually taken from those bands, and is only rough.", "Excitations within a partly filled d shell can absorb light far below this gap.", "Coordinates of k are in the reciprocal axes of the conventional cell.", "The remaining notes are on the crystal's structure and ground state.", "r²SCAN+U+rVV10 can choose the wrong magnetic order, or give one to a crystal that really has none."], "caution": "The crystal's structure or ground state is in some doubt; see the notes after the results.", "structure": {"cell": {"a": 6.469, "c": 8.212}, "sites": [["Cs", "1a", 0, 0, 0], ["Ni", "1d", "1/3", "2/3", 0.5], ["Rh", "1f", "2/3", "1/3", 0.5], ["Br", "6l", 0.3628, 0.0069, 0.3268]], "relaxed_in": "r²SCAN+U+rVV10 (U = 2.4 eV on Ni)", "starting_structure": "a calculated one from the Alexandria database"}, "values": {"band_gap_eV": 3.09, "gap_type": "between opposite spins", "valence_top_at": "near k = (0.67, −0.33, 0.17)", "conduction_bottom_at": "near k = (0.22, 0.19, 0.36)", "least_direct_gap_eV": 3.13, "least_direct_gap_at": "near k = (0.24, 0.22, 0.29)", "sizes_of_the_largest_moments_within_atomic_spheres_μB": {"Ni": 1.65}}, "ground_state": {"method": "r²SCAN+U+rVV10", "program": "dft", "energy_above_hull_meV_per_atom": 63, "band_gap_eV": 1.99, "magnetic_order": "ferromagnetic", "kind_of_order_is_decided_in_this_method": false}, "notes_on_the_results": {"notes": ["The valence top is in the minority spin, and the conduction bottom in the other.", "The remaining notes are on the crystal's structure and ground state.", "The magnetic order is undecided, since the lowest states are too close to rank with confidence."]}, "run_times": {"this_property": ["HSE06 single point with band energies (9 atoms, 24 k-points, bands at 3 k-points, spin-polarised): 23 s on 16 vCPUs (AMD EPYC)."]}}